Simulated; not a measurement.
{"formula": "C12H18", "space_group": "P-1", "property": "orbital make-up of the electronic states", "method": {"name": "r²SCAN+rVV10, with Löwdin's projections of the states", "program": "our DFT code", "known_error": "In our tests on 61 crystals, our DFT code and VASP agreed within 0.05 eV on a centre and 1 point on a share nine times in ten, but another choice of orbitals often changes a share by 10 to 60% of itself, and typically moves a centre by 0.1 eV, or by 0.3 for an early metal's d and 0.7 for a metal's p."}, "notes": ["Our DFT code projects the states on free atoms' orbitals, made orthogonal by Löwdin's method, and our own script averages over energy, so counts and shares are approximate.", "A shell's centre is the mean energy of the middle 80% of its filled states, over all its element's atoms, and its marks are the means around their 10% and 90% points. Its count includes its share of the bonds, so a formally empty shell has one too.", "Energies are from the valence-band top, and states are counted down to −12 eV, or −17 for C 2p. A shell may have gaps between its marks, so its centre is a mean and needn't be a level. Weight in a distant band can pull a mark far out, and the centre too.", "The shares of the highest filled and the lowest empty state are means over any states that are degenerate with them. Those within 0.3 eV can differ, since a flatter band nearby can outweigh that state.", "The rest of the states lies in shells that aren't named, such as most elements' outer s, or in no orbital, as between the atoms.", "The remaining notes are on the crystal's structure and ground state.", "In a crystal of molecules, the gap in r²SCAN+rVV10 was typically 35 to 45% narrower than by G₀W₀ in our tests."], "structure": {"cell": {"a": 5.17, "b": 5.977, "c": 7.946, "alpha": 104.52, "beta": 100.06, "gamma": 101.01}, "sites": [["C", "2i", 0.0669, 0.118, 0.1841], ["C", "2i", 0.1201, 0.8156, 0.9326], ["C", "2i", 0.1518, 0.2557, 0.3798], ["C", "2i", 0.1816, 0.9296, 0.117], ["C", "2i", 0.2626, 0.6276, 0.8615], ["C", "2i", 0.3672, 0.8451, 0.242], ["H", "2i", 0.02, 0.1857, 0.4587], ["H", "2i", 0.1474, 0.4418, 0.3992], ["H", "2i", 0.1644, 0.4509, 0.8672], ["H", "2i", 0.271, 0.6114, 0.723], ["H", "2i", 0.3574, 0.2532, 0.4391], ["H", "2i", 0.324, 0.882, 0.3743], ["H", "2i", 0.3441, 0.6532, 0.1922], ["H", "2i", 0.4712, 0.6727, 0.9389], ["H", "2i", 0.4185, 0.0701, 0.7418]], "relaxed_in": "r²SCAN+rVV10", "starting_structure": "a measured one from the Crystallography Open Database"}, "values": {"filled_shells": {"C 2p": {"electrons_per_atom": 3.2, "centre_eV": -5.08, "lower_mark_eV": -10.5, "upper_mark_eV": -1.7}, "H 1s": {"electrons_per_atom": 0.7, "centre_eV": -5.1, "lower_mark_eV": -9.3, "upper_mark_eV": -3.0}}, "shares_within_0.3_eV_of_the_valence_band_top_percent": {"C 2p": 88, "H 1s": 11, "the rest": 1}, "shares_within_0.3_eV_of_the_conduction_band_bottom_percent": {"C 2p": 80, "H 1s": 14, "the rest": 6}, "shares_of_the_highest_filled_state_percent": {"C 2p": 88, "H 1s": 11, "the rest": 1}, "shares_of_the_lowest_empty_state_percent": {"C 2p": 75, "H 1s": 17, "the rest": 8}}, "ground_state": {"method": "r²SCAN+rVV10", "program": "our DFT code", "energy_above_hull_meV_per_atom": 66, "magnetic_order": "none"}, "notes_on_the_results": {"notes": ["The remaining notes are on the crystal's structure and ground state.", "Its volume ends 7% smaller than in the measured structure from which it began. The calculation leaves out thermal and zero-point expansion."]}, "run_times": {"this_property": ["Our DFT code, r²SCAN+rVV10 single point with density of states (30 atoms, 100 k-points, 880-point k-mesh for the density of states): 48 s on 16 vCPUs (AMD EPYC)."]}}